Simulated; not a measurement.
{"formula": "Na2TeF6", "space_group": "P-31m", "property": "refractive index and optical absorption", "method": {"name": "r²SCAN by independent particles, moved to HSE06's gap, without excitons, local fields, phonons or spin–orbit coupling", "program": "dft", "known_error": "In our tests on 54 crystals with direct gaps over 1.2 eV, it missed the refractive index measured below the gap by 3% on average, while Abbe numbers were about a quarter too high, and absorption near the edge was often only half the measured."}, "notes": ["If p, d or f levels of Te form a band edge, spin–orbit coupling mixes them, which can shrink the spread between polarisations.", "The onsets rest on HSE06's gap, which is too narrow in such halides, and leave out excitons, which lower a real edge and so take back part of that error. In our tests on five, that gap lay from 1.5 eV under the measured edge of absorption to 0.3 above it.", "The remaining notes are on the crystal's structure and ground state.", "The gap of a halide in r²SCAN is typically 25 to 35% too narrow, by our tests.", "With spin–orbit coupling a gap in r²SCAN is usually too narrow, so it needn't be nearer the real one than the gap without."], "caution": "Some of these results are doubtful; see the notes after them.", "values": {"refractive_index_at_long_wavelengths": 1.59, "electronic_permittivity": 2.53, "refractive_index_at_589_nm": 1.62, "birefringence_at_long_wavelengths": 0.006, "birefringence_at_589_nm": 0.005, "abbe_number": 29, "onset_of_direct_absorption_at_1_per_μm_eV": 5.42, "onset_above_band_gap_eV": 0.03, "onset_of_direct_absorption_at_10_per_μm_eV": 5.73, "direct_absorption_at_589_nm_per_μm": 0, "efficiency_of_an_ideal_solar_cell_0.5_μm_thick_by_direct_absorption_percent": 0.0}, "structure": {"cell": {"a": 5.547, "c": 4.851}, "sites": [["Na", "2c", "1/3", "2/3", 0], ["Te", "1b", 0, 0, 0.5], ["F", "6k", 0.309, 0, 0.2544]], "relaxed_in": "r²SCAN", "starting_structure": "a calculated one, made by putting other elements into a structure from the Materials Project or the Crystallography Open Database and relaxing it with the learned potential PET-OMat"}, "ground_state": {"method": "r²SCAN", "program": "dft", "energy_above_hull_meV_per_atom": 64, "magnetic_order": "none"}, "notes_on_the_results": {"notes": ["Every transition is moved up by 0.89 eV, which makes the least direct gap 5.41 eV, as in HSE06. The band gap in HSE06 is 5.39 eV, and without phonons nothing is absorbed between the two.", "The transition across r²SCAN's least direct gap, at A, is allowed: its Kane energy 2|p|²/m is 1.67 eV, as a mean over polarisations (0.00 across c and 5.0 along c).", "Some polarisation reaches 1 per μm at 5.41 eV, and at 5.71 eV all of them do, a spread of 0.30 eV. By axis, it is first reached at 5.71 eV across c and 5.41 eV along c.", "Up to 12 eV, the mean ε₂, smoothed by 0.1 eV, has peaks of 6.9 at 6.3 eV, 2.0 at 8.9 eV and 5.1 at 10.2 eV.", "Spin–orbit coupling, which is left out, narrows the least direct gap by 0.20 eV, and may move the onsets by as much."]}, "run_times": {"this_property": ["HSE06 single point with band energies (9 atoms, 4×4×4 k-mesh, bands at 2 k-points): 11 s on 16 vCPUs (Intel Xeon).", "r²SCAN single point with independent-particle optics (9 atoms, 150 k-points, 67 bands, k·p interpolation between the k-points): 18 s on 4 vCPUs (Intel Xeon).", "r²SCAN single point with independent-particle optics (9 atoms, 150 k-points, 1 k-point for the optics, 18 empty bands): 7 s on 4 vCPUs (Intel Xeon).", "Together these used 4.6 vCPU-minutes."]}}